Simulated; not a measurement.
{"formula": "Sr3In2P4", "space_group": "Pnnm", "property": "point defect", "of": {"defect": "interstitial In"}, "method": {"name": "r²SCAN+rVV10 supercell at one k-point, searched from several starting structures in PBEsol, corrected for its size, and set against HSE06's band edges", "program": "VASP 6.6.1, with our DFT code for the band edges and the permittivity, and pydefect 0.10.1 for the correction"}, "notes": ["Charges from +3 to −1 were calculated, in a supercell of 72 atoms whose images lie 11.0 Å apart. There, at one mean-value k-point, away from Γ, VASP relaxed 13 defect structures with PBEsol, and then, with r²SCAN+rVV10, the best at each charge that the defect held. A relaxation stops, often at its first step in the second functional, once it is predicted to gain under 4 meV more in the first or 8 meV in the second, and that gain is counted. One that runs out of steps may have up to 50 meV left. The size correction (after Kumagai and Oba) uses a static permittivity of 14.8 to 17.5 by axis.", "Only its likeliest places were calculated, so a lower one may have been missed. Only the nearest neighbours are listed, so longer bonds may be left out."], "caution": "Some of these results are doubtful; see the notes after them.", "values": {"host_band_gap_eV": 1.33, "stable_charges": null, "transition_levels": [{"charges": "+3/+2", "above_valence_band_eV": null, "below_conduction_band_eV": null}, {"charges": "+2/+1", "above_valence_band_eV": null, "below_conduction_band_eV": null}, {"charges": "+1/0", "above_valence_band_eV": 1.32, "below_conduction_band_eV": 0.01, "kind": "shallow donor"}], "formation_energy_with_fermi_level_at_valence_band_top_eV": {"+3": 0.32, "+2": null, "+1": 1.49, "0": 2.81, "-1": 4.89}, "formation_energy_with_fermi_level_in_mid_gap_eV": null, "growth_for_these_energies": {"favours_the_defect": "most", "chemical_potentials_from_elements_at_0_K_eV": {"In": -0.18}, "in_equilibrium_with": ["solid SrIn₂P₂ from the Materials Project", "solid Sr₃InP₃ from the Materials Project"]}, "opposite_growth": {"chemical_potentials_from_elements_at_0_K_eV": {"In": -0.56}, "in_equilibrium_with": ["solid Sr₃P₄ from the Materials Project"], "adds_to_formation_energy_eV": 0.37}, "unpaired_electrons": {"+3": 0, "+2": 1, "+1": 0}}, "structure": {"cell": {"a": 6.849, "b": 16.289, "c": 4.297}, "sites": [["Sr", "2a", 0, 0, 0], ["Sr", "4g", 0.2883, 0.1985, 0], ["In", "4g", 0.1341, 0.4146, 0], ["P", "4g", 0.2388, 0.5676, 0], ["P", "4g", 0.2453, 0.8339, 0]], "relaxed_in": "r²SCAN+rVV10", "starting_structure": "a calculated one from the Materials Project"}, "ground_state": {"method": "r²SCAN+rVV10", "program": "our DFT code", "energy_above_hull_meV_per_atom": 0, "magnetic_order": "none"}, "notes_on_the_results": {"notes": ["Aligned by the mean electrostatic potential, HSE06's valence-band top lies 0.27 eV below r²SCAN+rVV10's, and its conduction-band bottom 0.09 eV above r²SCAN+rVV10's, whose gap is 0.97 eV with the supercell's settings. Unless it is said below, a deep level stays put while those edges move, so its depth changes by that edge's shift.", "The level (+1/0) is shallow: no deeper state of its electron was found by a search that began in PBEsol, and a hydrogen-like model with a calculated band mass of 0.2 free-electron masses binds it by roughly 0.011 eV. No negative state was found to be stable in the gap (though the crossing (+1/−1) lies only 0.37 eV inside the conduction band).", "At a charge of +3, it has 4 P at 2.54 to 2.71 Å. At a charge of +1, it has 6 P at 2.93 to 3.10 Å, 4 In at 3.01 Å and 4 Sr at 3.40 to 3.57 Å. At a charge of +2 the defect has the localised electron. 25% of its orbital is on one In, with 26% in all on three P nearby. The In's 4 bonds to P, of 2.54 to 2.71 Å, lengthen by between 0.04 and 0.18 Å.", "At a charge of −1 it or the atoms near it can rearrange, but the best such structure that was found misses being stable by 0.75 eV where it comes nearest: it has 4 In at 2.86 to 3.05 Å, 5 P at 2.96 to 3.07 Å and 4 Sr at 3.33 to 3.58 Å.", "From its element at 0 K, whatever else that would form, it costs 0.18 eV less.", "The following capture's numbers are only for information, and aren't settled, since the energy of one of its two charges isn't. At a charge of +2 the defect can capture a hole from the valence-band top, which frees 0.49 eV. The atoms then move, by 2.5 amu^½ Å in mass-weighted distance, and give 0.30 eV to phonons, so the emission peaks at 0.20 eV. Of that relaxation, 0.08 eV is the correction for the cell's size, mostly for the ions' polarisation beyond it. The motion and its forces are only those within the cell. By the forces that set off that motion, the phonons' mean energy is 25 meV, and so the Huang–Rhys factor is 12. That makes the band 0.20 eV wide at half its height in the cold, and 0.30 eV at 300 K. The two states' parabolas cross 0.03 eV up, which is the classical barrier to capture without light. Any error in HSE06's gap passes into these energies.", "At a charge of +2 the electron is loosely trapped. In our tests such ones came out up to 1.1 eV deeper than in HSE06, so that charge's energy and levels aren't settled. That charge may be the lowest in mid-gap, so the energy there isn't settled.", "These numbers aren't settled, and are only for information. The charges that came out stable are +3, +2, +1 and 0. With the Fermi level at the valence-band top, the formation energy came out at 0.81 eV at a charge of +2. A localised carrier's energy is from an orbital of the distorted cell without it, and moves with its band edge from r²SCAN to HSE06. Counted from the valence-band top, the runs put the level (+3/+2) at 0.49 eV and the level (+2/+1) at 0.69 eV. In mid-gap the formation energy came out at 2.14 eV.", "The remaining notes are on the crystal's structure and ground state.", "Learned potentials relaxed some other structures of this formula and put them higher, and DFT didn't calculate them, so one may still be lower.", "At its size, the gap in r²SCAN+rVV10 is typically 20 to 40% too narrow, by our tests, and can be under half the real one."], "on_the_method": {"known_error": "This sort of defect wasn't checked systematically, but donors' levels deeper than 0.1 eV were 0.4 eV from measured ones on average, and anion vacancies' 0.6 eV; formation energies were 0.5 eV off for Schottky and Frenkel pairs, nearly all in halides, and a like calculation of neutral oxygen vacancies was 0.8 eV off."}}, "run_times": {"this_property": ["Our DFT code, r²SCAN single point, 2 runs (18 atoms): 14 s (24 k-points) and 25 s (84 k-points) on 4 vCPUs (AMD EPYC).", "Our DFT code, r²SCAN single point with band energies (18 atoms, 24 k-points, bands at 44 k-points): 10 s on 16 vCPUs (AMD EPYC).", "Our DFT code, r²SCAN single point with band energies (18 atoms, 24 k-points, bands at 4 k-points): 10 s on 4 vCPUs (AMD EPYC).", "Our DFT code, HSE06 single point (18 atoms, 30 k-points): 86 s on 32 vCPUs (AMD EPYC).", "Our DFT code, r²SCAN single point with band energies (18 atoms, 64 k-points, bands at 4 k-points): 21 s on 4 vCPUs (AMD EPYC).", "Our DFT code, r²SCAN DFPT Γ-point phonons, permittivity and Born charges with their ground state (18 atoms, 48 k-points, 234-point k-mesh for the density and further k-points of its own for the field's response): 3.0 min on 16 vCPUs (AMD EPYC).", "pydefect, finite-size charge corrections, 23 runs: 2 to 4 s each on 4 vCPUs (AMD EPYC), summing to 58 s.", "Its runs, timed or not, include those on the perfect crystal, and any on an element, but not those behind its hull of competing phases."]}}